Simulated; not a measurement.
{"formula": "LiSr2PaS5", "space_group": "Cmc2_1", "property": "Bader charges", "method": {"name": "r²SCAN+rVV10, with Bader's analysis of the density", "program": "our DFT code", "known_error": "In our tests on over 100 crystals, our DFT code's and VASP's mean charges of an element differed by 0.01 e in the median, and by about 0.3 e at most, in perchlorates, where our DFT code's match a calculation with all the electrons."}, "notes": ["Sites are numbered by element in the order of the structure's list, and are given only where an element's atoms differ by 0.05 e or more.", "A Bader charge is not an oxidation state: in a salt it's usually smaller, and in an alloy it also counts how the atoms share the space.", "Our own script averages the atoms' charges, and gives any maximum of the density on a bond between two like atoms of a non-metal or metalloid to those atoms.", "The values leave out spin–orbit coupling.", "The remaining notes are on the crystal's structure and ground state.", "Few compounds of Pa have been made, so a missing competing phase is likelier than usual.", "The gap in r²SCAN+rVV10 is typically 20 to 30% too narrow, by our tests.", "With spin–orbit coupling a gap in r²SCAN+rVV10 is usually too narrow, so it needn't be nearer the real one than the gap without."], "values": {"mean_charges_e": {"Li": 0.88, "Sr": 1.54, "Pa": 2.31, "S": -1.26}, "charges_of_unlike_sites_e": {"S1": -1.48, "S2": -1.25, "S3": -1.18, "S4": -1.18, "S5": -1.2}, "mean_basin_volumes_Å3": {"Li": 3.6, "Sr": 19.1, "Pa": 18.7, "S": 31.2}}, "structure": {"cell": {"a": 4.095, "b": 16.976, "c": 12.446}, "sites": [["Li", "4a", 0, 0.0484, 0], ["Sr", "4a", 0, 0.3816, 0.1387], ["Sr", "4a", 0, 0.4044, 0.7714], ["Pa", "4a", 0, 0.289, 0.4322], ["S", "4a", 0, -0.0006, 0.1741], ["S", "4a", 0, 0.1365, 0.4484], ["S", "4a", 0, 0.1994, 0.071], ["S", "4a", 0, 0.2208, 0.7891], ["S", "4a", 0, 0.4356, 0.4001]], "relaxed_in": "r²SCAN+rVV10", "starting_structure": "a calculated one from the Alexandria database"}, "ground_state": {"method": "r²SCAN+rVV10", "program": "our DFT code", "energy_above_hull_meV_per_atom": 21, "magnetic_order": "none"}, "run_times": {"this_property": ["Our DFT code, r²SCAN+rVV10 single point with Bader charges (18 atoms, 120 k-points): 19 s on 16 vCPUs (Intel Xeon)."]}}